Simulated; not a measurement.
{"formula": "Pd3AgB", "space_group": "Pm-3m", "property": "Bader charges", "method": {"name": "r²SCAN, with Bader's analysis of the density", "program": "our DFT code", "known_error": "In our tests on over 100 crystals, our DFT code's and VASP's mean charges of an element differed by 0.01 e in the median, and by about 0.3 e at most, in perchlorates, where our DFT code's match a calculation with all the electrons."}, "notes": ["A Bader charge is not an oxidation state: in a salt it's usually smaller, and in an alloy it also counts how the atoms share the space.", "Our own script averages the atoms' charges, and gives any maximum of the density on a bond between two like atoms of a non-metal or metalloid to those atoms.", "Electrons between the atoms, as in an electride, count as an atom's unless the density has a maximum there."], "structure": {"cell": {"a": 4.157}, "sites": [["Pd", "3c", 0, 0.5, 0.5], ["Ag", "1a", 0, 0, 0], ["B", "1b", 0.5, 0.5, 0.5]], "relaxed_in": "r²SCAN", "starting_structure": "a calculated one from the Alexandria database"}, "values": {"mean_charges_e": {"Pd": -0.09, "Ag": 0.15, "B": 0.13}, "mean_basin_volumes_Å3": {"Pd": 16.2, "Ag": 17.0, "B": 6.3}}, "ground_state": {"method": "r²SCAN", "program": "our DFT code", "energy_above_hull_meV_per_atom": 40, "magnetic_order": "none"}, "run_times": {"this_property": ["Our DFT code, r²SCAN single point with Bader charges (5 atoms, 1,372 k-points): 10 s on 4 vCPUs (AMD EPYC)."]}}